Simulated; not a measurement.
{"formula": "SrZnS2", "space_group": "Pnma", "property": "elastic stiffness", "method": {"name": "r²SCAN, from the stresses under strains of about 1% with the atoms relaxed, at 0 K", "program": "dft", "known_error": "In our tests of r²SCAN on semiconductors and insulators without moments, the bulk modulus was typically 6% from the measured one (167 crystals), and the shear modulus 4%, mostly too high (57)."}, "notes": ["The constants are the independent ones, in Voigt's notation, with x along a and y in the plane of a and b.", "The first three moduli are a polycrystal's, as Hill's means of Reuss's and Voigt's bounds, and they give the sound speeds and the Debye temperature. The hydrostatic bulk modulus is a single crystal's, in the limit of zero pressure. The minimum conductivity is Cahill's estimate of what vibrations alone would carry in the same solid fully disordered, at high temperature, and isn't the crystal's.", "An elastically stable crystal can still have unstable vibrations.", "The remaining notes are on the crystal's structure and ground state.", "The gap in r²SCAN is typically 20 to 30% too narrow, by our tests."], "values": {"bulk_modulus_GPa": 44.8, "shear_modulus_GPa": 24.3, "young_modulus_GPa": 61.7, "poisson_ratio": 0.27, "elastically_stable": true, "elastic_constants_GPa": {"C11": 65.8, "C12": 25.7, "C13": 27.2, "C22": 112, "C23": 29.8, "C33": 70.4, "C44": 25.0, "C55": 17.1, "C66": 28.3}, "density_g_per_cm3": 3.8, "hydrostatic_bulk_modulus_GPa": 43.7, "bulk_modulus_bounds_GPa": [43.7, 45.9], "shear_modulus_bounds_GPa": [23.5, 25.1], "universal_anisotropy_index": 0.4, "bulk_over_shear_modulus": 1.85, "young_moduli_along_x_y_z_GPa": [53.3, 95.6, 55.5], "linear_compressibilities_along_x_y_z_per_TPa": [9.97, 4.38, 8.5], "longitudinal_sound_speed_km_per_s": 4.51, "transverse_sound_speed_km_per_s": 2.53, "mean_sound_speed_km_per_s": 2.81, "debye_temperature_K": 292, "minimum_lattice_thermal_conductivity_W_per_m_K": 0.64}, "structure": {"cell": {"a": 6.774, "b": 3.914, "c": 14.309}, "sites": [["Sr", "4c", 0.0612, 0.25, 0.161], ["Zn", "4c", 0.3823, 0.25, 0.9362], ["S", "4c", 0.2259, 0.25, 0.5247], ["S", "4c", 0.2493, 0.25, 0.7932]], "relaxed_in": "r²SCAN", "starting_structure": "a calculated one from the Alexandria database"}, "ground_state": {"method": "r²SCAN", "program": "dft", "energy_above_hull_meV_per_atom": 82, "magnetic_order": "none"}, "run_times": {"this_property": ["r²SCAN relaxation in a fixed cell for the elastic constants, 7 runs (16 atoms, 60 k-points): from 11 s (3 steps) to 57 s (4 steps) on 16 vCPUs, summing to 2.9 min."]}}